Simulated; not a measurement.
{"formula": "LiMn3S4F2", "space_group": "P-3m1", "property": "magnetic ground state among collinear orders", "method": {"name": "r²SCAN+rVV10", "program": "dft", "known_error": "On metals of V to Ni other than oxides and halides in our tests, it told rightly whether a magnet has a net moment or is an antiferromagnet in 82 of 96, made strong magnets' net moments 14% too large on average, and gave moments to 13 of 22 that have no magnetic order. Its competing phases and elements may have used any of our builds. Put on one zero, their energies agreed within 0.13 meV per atom in nine of ten, but about one magnetic run in fifty ended in another state."}, "notes": ["The moments are spins alone, and a site's is that within a sphere whose radius is about 0.4 of its atom's shortest bond.", "A label such as Mn1 counts that element's sites, in the structure's order.", "The polarisation is averaged over about 0.1 eV.", "Without a U, r²SCAN+rVV10 can turn an insulating sulfide or selenide with moments into a metal, as r²SCAN did GaV₄S₈ in our tests, though most such metals had no gap in HSE06 either.", "r²SCAN+rVV10 can give a metal moments that are too large, or that the real one lacks, and can choose the wrong order."], "caution": "Some of these results are doubtful; see the notes after them.", "structure": {"cell": {"a": 3.396, "c": 15.837}, "sites": [["Li", "1a", 0, 0, 0], ["Mn", "1b", 0, 0, 0.5], ["Mn", "2c", 0, 0, 0.197], ["S", "2d", "1/3", "2/3", 0.1055], ["S", "2d", "1/3", "2/3", 0.4185], ["F", "2d", "1/3", "2/3", 0.7438]], "relaxed_in": "r²SCAN+rVV10", "starting_structure": "a calculated one, made by putting other elements into a structure from the Materials Project or the Crystallography Open Database and relaxing it with the learned potential PET-OMat"}, "values": {"magnetic_order": "ferromagnetic", "kind_of_order_is_decided_in_this_method": false, "net_moment_μB_per_formula_unit": 12.0, "magnetisation_T": 0.88, "site_moments_μB": {"Mn1": 3.06, "Mn2": 4.0, "S1": -0.09, "S2": -0.1, "F": 0.09}, "spin_polarisation_at_fermi_level_percent": 99, "whole_band_gap_of_the_insulating_spin_eV": 0.89, "list_of_orders": [{"order": "spins opposed in none of the Mn1–Mn1 pairs at 3.40 Å, none of the Mn1–Mn2 pairs at 4.80 Å and all of the Mn2–Mn2 pairs at 6.24 Å", "energy_meV_per_magnetic_atom": -2.2}, {"order": "spins opposed in none of the Mn1–Mn1 pairs at 3.40 Å, half of the Mn1–Mn2 pairs at 4.80 Å and all of the Mn2–Mn2 pairs at 6.24 Å", "energy_meV_per_magnetic_atom": -0.7}, {"order": "parallel spins", "energy_meV_per_magnetic_atom": 0}]}, "ground_state": {"method": "r²SCAN+rVV10", "program": "dft", "energy_above_hull_meV_per_atom": 176}, "notes_on_the_results": {"notes": ["By their coarse meshes of k-points, the list's energies can be several meV off.", "The crystal's relaxation moved far from the starting structure.", "The magnetic order is undecided, since the lowest states are too close to rank with confidence. One of them has opposed spins and no net moment, and the values are for another.", "No state is clearly lower than this one, of those found from 15 collinear starts. The list's distances and energies, per Mn, are from rougher runs with fewer k-points, on the structure relaxed from parallel spins. With the two compared states relaxed and with the full k-points, the best other state lies 0.2 meV per Mn lower. That is so slight that parallel spins are shown by convention. The list leaves out further states, from +0.8 up.", "The Mn ions lie on a symmetry axis and, by a rough count from the net moment, may have their d level partly filled, and no run started from a Jahn–Teller distortion that alternates from ion to ion. So r²SCAN+rVV10 could have missed a gap that needs such a distortion, or an order of the orbitals or charges.", "It is a half-metal, with its gap in the minority spin."]}}